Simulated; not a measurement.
{"formula": "InAl4Te7", "space_group": "Pmn2_1", "property": "electric field gradients and quadrupole couplings", "method": {"name": "r²SCAN+rVV10", "program": "dft", "known_error": "In our tests on 74 crystals, none a known magnet or with a U, 83 quadrupole couplings lay typically 10% from the measured ones, but small ones can be far off, and in four salts with nearly degenerate d orbitals Fe's Mössbauer splittings were mostly 1.6 to 3 times too large."}, "notes": ["The gradients are for atoms at rest. Vzz is the tensor's principal value of largest size. A coupling is the size of eQVzz/h, for the isotope's tabulated quadrupole moment Q (Stone, IAEA, INDC(NDS)-0833, 2021). A site's number counts its element's sites in the structure's order.", "Spin–orbit coupling is left out, which can move the gradients at and beside In and Te. In our tests it moved some heavy elements' by next to nothing, and Bi's in Bi₂Se₃ by over half.", "The gradients are those of the magnetic state, whose order, uneven filling of the orbitals or slight distortion can give a site a gradient or an asymmetry that the structure's symmetry forbids. Where it makes a site's atoms differ, the largest is given. An NQR line leaves out the hyperfine field of that order, which would split it.", "The remaining notes are on the crystal's structure and ground state.", "The ground state's band edges weren't searched for again with spin–orbit coupling, so its gap with that may be too wide. The ground state's two gaps alone don't show whether spin–orbit coupling has inverted the bands.", "r²SCAN+rVV10 can choose the wrong magnetic order, or give one to a crystal that really has none."], "caution": "Some of these results are doubtful; see the notes after them.", "values": {"sites": {"In": {"Vzz_1e21_V_per_m2": -7.31, "asymmetry": 0.43, "isotope": "115In", "quadrupole_coupling_size_MHz": 136, "highest_NQR_line_MHz": 22.4}, "Al1": {"Vzz_1e21_V_per_m2": -0.92, "asymmetry": 0.5, "Vzz_axis": "at 31° to its shortest bond (to Te)", "isotope": "27Al", "quadrupole_coupling_size_MHz": 3.27, "highest_NQR_line_MHz": 0.94}, "Al2": {"Vzz_1e21_V_per_m2": -1.54, "asymmetry": 0.1, "Vzz_axis": "at 26° to its shortest bond (to Te)", "isotope": "27Al", "quadrupole_coupling_size_MHz": 5.47, "highest_NQR_line_MHz": 1.64}, "Te1": {"Vzz_1e21_V_per_m2": 14.0, "asymmetry": 0.4}, "Te2": {"Vzz_1e21_V_per_m2": 20.0, "asymmetry": 0.91}, "Te3": {"Vzz_1e21_V_per_m2": -16.3, "asymmetry": 0.67}, "Te4": {"Vzz_1e21_V_per_m2": -20.6, "asymmetry": 0.16}}}, "structure": {"cell": {"a": 17.012, "b": 7.005, "c": 6.856}, "sites": [["In", "2a", 0, 0.0705, 0], ["Al", "4b", 0.1223, 0.6456, 0.1707], ["Al", "4b", 0.2486, 0.8411, 0.6809], ["Te", "2a", 0, 0.8104, 0.3351], ["Te", "4b", 0.1129, 0.7152, 0.7991], ["Te", "4b", 0.1159, 0.2927, 0.2911], ["Te", "4b", 0.2438, 0.2039, 0.7931]], "relaxed_in": "r²SCAN+rVV10", "starting_structure": "a calculated one from the Alexandria database"}, "ground_state": {"method": "r²SCAN+rVV10", "program": "dft", "energy_above_hull_meV_per_atom": 72, "magnetic_order": "antiferromagnetic"}, "notes_on_the_results": {"notes": ["By Löwdin's projections, Al1's p orbital along the axis of Vzz holds 0.64 electrons, and the two across it 0.60 each on average; Al2's p orbital along the axis of Vzz holds 0.65 electrons, and the two across it 0.59 each on average. These counts move charge from anions to cations, so they compare only between sites with like neighbours, and to about 0.03 electron. In our tests an imbalance of under 0.2 electron followed the gradient poorly.", "Where the asymmetry is near 1, Vzz's sign and axis say little.", "The remaining notes are on the crystal's structure and ground state.", "In r²SCAN+rVV10, a gap as narrow as this crystal's is often half the real one, or less."]}, "run_times": {"this_property": ["r²SCAN+rVV10 single point with electric field gradients (48 atoms, 32 k-points, spin-polarised): 6.2 min on 16 vCPUs (AMD EPYC).", "r²SCAN+rVV10 single point (48 atoms, 32 k-points, spin-polarised): 6.2 min on 16 vCPUs (AMD EPYC).", "Together these used 3.3 vCPU-hours."]}}